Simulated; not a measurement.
{"formula": "Y3MnB7", "space_group": "Cmcm", "property": "Bader charges", "method": {"name": "r²SCAN, with Bader's analysis of the density", "program": "our DFT code", "known_error": "In our tests on over 100 crystals, our DFT code's and VASP's mean charges of an element differed by 0.01 e in the median, and by about 0.3 e at most, in perchlorates, where our DFT code's match a calculation with all the electrons."}, "notes": ["Sites are numbered by element in the order of the structure's list, and are given only where an element's atoms differ by 0.05 e or more.", "A Bader charge is not an oxidation state: in a salt it's usually smaller, and in an alloy it also counts how the atoms share the space.", "Our own script averages the atoms' charges, and gives any maximum of the density on a bond between two like atoms of a non-metal or metalloid to those atoms.", "Electrons between the atoms, as in an electride, count as an atom's unless the density has a maximum there.", "The remaining notes are on the crystal's structure and ground state.", "r²SCAN can give a metal moments that are too large, or that the real one lacks, and can choose the wrong order."], "values": {"mean_charges_e": {"Y": 1.63, "Mn": 0.63, "B": -0.79}, "charges_of_unlike_sites_e": {"B1": -1.06, "B2": -0.9, "B3": -0.65, "B4": -0.68}, "mean_basin_volumes_Å3": {"Y": 13.7, "Mn": 10.2, "B": 10.7}}, "structure": {"cell": {"a": 3.418, "b": 15.795, "c": 9.35}, "sites": [["Y", "4c", 0, 0.2432, 0.25], ["Y", "8f", 0, 0.1054, 0.5604], ["Mn", "4c", 0, 0.0542, 0.25], ["B", "4c", 0, 0.4599, 0.25], ["B", "8f", 0, 0.2725, 0.5336], ["B", "8f", 0, 0.3694, 0.6522], ["B", "8f", 0, 0.4785, 0.5978]], "relaxed_in": "r²SCAN", "starting_structure": "a calculated one from the Materials Project"}, "ground_state": {"method": "r²SCAN", "program": "our DFT code", "energy_above_hull_meV_per_atom": 0, "magnetic_order": "antiferromagnetic"}, "run_times": {"this_property": ["Our DFT code, r²SCAN single point with Bader charges (44 atoms, 176 k-points, spin-polarised): 3.9 min on 16 vCPUs (AMD EPYC)."]}}